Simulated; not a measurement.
{"formula": "ScFeZn", "space_group": "Imma", "property": "Bader charges", "method": {"name": "r²SCAN, with Bader's analysis of the density", "program": "our DFT code", "known_error": "In our tests on over 100 crystals, our DFT code's and VASP's mean charges of an element differed by 0.01 e in the median, and by about 0.3 e at most, in perchlorates, where our DFT code's match a calculation with all the electrons."}, "notes": ["A Bader charge is not an oxidation state: in a salt it's usually smaller, and in an alloy it also counts how the atoms share the space.", "Our own script averages the atoms' charges, and gives any maximum of the density on a bond between two like atoms of a non-metal or metalloid to those atoms.", "Electrons between the atoms, as in an electride, count as an atom's unless the density has a maximum there.", "The remaining notes are on the crystal's structure and ground state.", "r²SCAN puts the magnetic metals Cr, Fe and Co too low in energy beside many of their compounds, so one that has been made can seem unstable, most of all where that element is among its competing phases.", "r²SCAN can give a metal moments that are too large, or that the real one lacks, and can choose the wrong order."], "caution": "The crystal's structure or ground state is in some doubt; see the notes after the results.", "values": {"mean_charges_e": {"Sc": 1.44, "Fe": -0.69, "Zn": -0.75}, "mean_basin_volumes_Å3": {"Sc": 11.9, "Fe": 17.6, "Zn": 17.6}}, "structure": {"cell": {"a": 5.053, "b": 5.14, "c": 7.247}, "sites": [["Sc", "4e", 0, 0.25, 0.6171], ["Fe", "4c", 0.25, 0.25, 0.25], ["Zn", "4a", 0, 0, 0]], "relaxed_in": "r²SCAN", "starting_structure": "a calculated one from the Alexandria database"}, "ground_state": {"method": "r²SCAN", "program": "our DFT code", "energy_above_hull_meV_per_atom": 91, "magnetic_order": "antiferromagnetic"}, "notes_on_the_results": {"notes": ["The remaining notes are on the crystal's structure and ground state.", "In its magnetic order, a distortion shifts atoms by up to 0.02 Å, which is averaged out in the structure that is given."]}, "run_times": {"this_property": ["Our DFT code, r²SCAN single point with Bader charges (24 atoms, 240 k-points, spin-polarised): 2.0 min on 16 vCPUs (Intel Xeon)."]}}